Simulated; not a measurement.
{"formula": "RhIr3", "space_group": "I4/mmm", "property": "Bader charges", "method": {"name": "r²SCAN, with Bader's analysis of the density", "program": "our DFT code", "known_error": "In our tests on over 100 crystals, our DFT code's and VASP's mean charges of an element differed by 0.01 e in the median, and by about 0.3 e at most, in perchlorates, where our DFT code's match a calculation with all the electrons."}, "notes": ["A Bader charge is not an oxidation state: in a salt it's usually smaller, and in an alloy it also counts how the atoms share the space.", "Our own script averages the atoms' charges, and gives any maximum of the density on a bond between two like atoms of a non-metal or metalloid to those atoms.", "Electrons between the atoms, as in an electride, count as an atom's unless the density has a maximum there.", "The values leave out spin–orbit coupling."], "values": {"mean_charges_e": {"Rh": 0.14, "Ir": -0.05}, "mean_basin_volumes_Å3": {"Rh": 12.7, "Ir": 14.5}}, "structure": {"cell": {"a": 3.83, "c": 7.669}, "sites": [["Rh", "2a", 0, 0, 0], ["Ir", "2b", 0, 0, 0.5], ["Ir", "4d", 0, 0.5, 0.25]], "relaxed_in": "r²SCAN", "starting_structure": "a calculated one from the Materials Project"}, "ground_state": {"method": "r²SCAN", "program": "our DFT code", "energy_above_hull_meV_per_atom": 2, "magnetic_order": "none"}, "run_times": {"this_property": ["Our DFT code, r²SCAN single point with Bader charges (4 atoms, 3,456 k-points): 14 s on 4 vCPUs (AMD EPYC)."]}}